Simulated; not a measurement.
{"formula": "Ag2CuAsO4", "space_group": "P1", "property": "point defect", "of": {"defect": "Mg on Cu's site"}, "method": {"name": "r²SCAN supercell at one k-point, searched from several starting structures in PBEsol, relaxed in VASP, given its energies by single points in our DFT code, corrected for its size, and set against HSE06's band edges", "program": "VASP 6.6.1 for the supercells' structures, with our DFT code for their energies, our DFT code for the band edges and the permittivity, and pydefect 0.10.1 for the correction", "known_error": "Twenty donors' levels were 0.15 eV from measured ones on average, but the seven deeper than 0.1 eV were 0.4 off and the worst 1.4; formation energies were 0.5 eV off for Schottky and Frenkel pairs, nearly all in halides, and a like calculation of neutral oxygen vacancies was 0.8 eV off. All those tests but the oxygen vacancies' had VASP's energies for the supercells, and not our DFT code's. The cells weren't relaxed again in our DFT code, which would usually change the energies only slightly."}, "notes": ["Charges from +1 to −1 were calculated, in a supercell of 64 atoms whose images lie 10.1 Å apart. There, at one mean-value k-point, away from Γ, VASP relaxed ten defect structures with PBEsol, and then, with r²SCAN, the best at each charge that the defect held. A relaxation stops, often at its first step in the second functional, once it is predicted to gain under 4 meV more in the first or 8 meV in the second, and that gain is counted. One that runs out of steps may have up to 50 meV left. The size correction (after Kumagai and Oba) uses a static permittivity of 10.7 to 12.7 by axis.", "Only the nearest neighbours are listed, so longer bonds may be left out.", "The remaining notes are on the crystal's structure and ground state.", "r²SCAN binds monovalent Cu in oxides too weakly against divalent Cu and the metal, by about 0.1 eV for each Cu atom in our test against measurement. So it makes Cu₂O unstable against CuO and Cu, though the real one is stable.", "r²SCAN puts Cu's and Ag's filled d levels too high, so such a compound's gap is typically 0.8 to 1.5 eV too narrow, and can close."], "caution": "Some of these results are doubtful; see the notes after them.", "values": {"host_band_gap_eV": 1.1, "stable_charges": [1, 0], "further_charges_may_be_stable": true, "transition_levels": [{"charges": "+1/0", "above_valence_band_eV": 0.99, "below_conduction_band_eV": 0.11, "kind": "shallow donor"}], "formation_energy_with_fermi_level_at_valence_band_top_eV": {"+1": 0.07, "0": 1.06}, "formation_energy_with_fermi_level_in_mid_gap_eV": 0.62, "growth_for_these_energies": {"favours_the_defect": "most", "chemical_potentials_from_elements_at_0_K_eV": {"Mg": -6.02, "Cu": -0.65}, "in_equilibrium_with": ["the phases into which the crystal would decompose, in its place", "elemental Ag", "O₂ gas at 1000 K and 1 bar", "solid AgCu₄(AsO₄)₃ from the Materials Project", "solid Ag₃AsO₄ (structure by analogy)", "solid MgAs₂O₆ (structure by analogy)"]}}, "structure": {"cell": {"a": 4.998, "b": 5.058, "c": 5.294, "alpha": 63.7, "beta": 64.95, "gamma": 85.22}, "sites": [["Ag", "1a", 0, 0, 0], ["Ag", "1a", 0.1661, 0.7502, 0.5344], ["Cu", "1a", 0.3814, 0.6061, 0.9755], ["As", "1a", 0.7407, 0.3126, 0.4837], ["O", "1a", 0.0924, 0.2628, 0.2618], ["O", "1a", 0.5272, 0.9908, 0.6308], ["O", "1a", 0.6147, 0.5976, 0.2576], ["O", "1a", 0.753, 0.3794, 0.7667]], "relaxed_in": "r²SCAN", "starting_structure": "a calculated one from the Alexandria database"}, "ground_state": {"method": "r²SCAN", "program": "our DFT code", "energy_above_hull_meV_per_atom": 71, "magnetic_order": "none"}, "notes_on_the_results": {"notes": ["Aligned by the mean electrostatic potential, HSE06's valence-band top lies 0.74 eV below r²SCAN's, and its conduction-band bottom 0.04 eV above r²SCAN's, whose gap is 0.31 eV with the supercell's settings. Unless it is said below, a deep level stays put while those edges move, so its depth changes by that edge's shift.", "The formation energies and levels are from single points in our DFT code with r²SCAN, at the same k-point, on the structures that VASP relaxed: the perfect cell's and the defect's at a charge of +1. The elements' energies are our DFT code's too, as the chemical potentials are. The structures, the spins, the orbitals that decide which states count and the band masses are VASP's. So are r²SCAN's own gap and band edges above.", "The level (+1/0) is shallow: no deeper state of its electron was found by a search that began in PBEsol, and a hydrogen-like model with a calculated band mass of 1.1 free-electron masses binds it by roughly 0.11 eV.", "At a charge of +1, it has 4 O at 1.95 Å, where Cu had 4 O at 1.90 to 2.24 Å, and lies 0.5 Å off the site.", "These energies put the crystal 71 meV per atom above its competing phases of other formulas, so it is taken as level with them, which narrows the chemical potentials' range or fixes them.", "At a charge of −1 the extra electrons spread widely from each of the search's usual starting structures that settled in PBEsol, whose conduction band lies too low. So four distorted starting structures were relaxed again at a k-point where that band lies 0.56 eV higher. None gave a settled structure with those electrons localised in the gap. A DX centre isn't ruled out.", "O₂ is taken as no richer than at 1000 K and 1 bar, and all else is at 0 K. No growth is in equilibrium with so unstable a crystal. Its own atoms' chemical potentials are on average 0.07 eV higher than those that are used, and one element's may be many times that, which would shift the formation energies, but not the levels."]}, "run_times": {"this_property": ["Our DFT code, r²SCAN single point, 3 runs: from 7 s (8 atoms, 100 k-points) to 75 s (64 atoms, 1 k-point) on 4 vCPUs (Intel Xeon), summing to 2.5 min.", "Our DFT code, HSE06 single point with band energies (8 atoms, 150 k-points, bands at 2 k-points): 2.1 min on 16 vCPUs (AMD EPYC).", "Our DFT code, r²SCAN single point with band energies (8 atoms, 180 k-points, bands at 4 k-points): 24 s on 4 vCPUs (Intel Xeon 6975P-C).", "Our DFT code, r²SCAN DFPT Γ-point phonons, permittivity and Born charges with their ground state (8 atoms, 216 k-points, further k-points of its own for the field's response): 1.9 min on 16 vCPUs (AMD EPYC).", "pydefect, finite-size charge corrections, 9 runs: 2 to 3 s each on 4 vCPUs (AMD EPYC), summing to 19 s.", "Its runs, timed or not, include those on the perfect crystal, and any on an element, but not those behind its hull of competing phases."]}}